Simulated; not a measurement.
{"formula": "RbH3P2O6", "space_group": "P-1", "property": "refractive index and optical absorption", "method": {"name": "r²SCAN by independent particles, moved to HSE06's gap, without excitons, local fields, phonons or spin–orbit coupling", "program": "dft", "known_error": "In our tests on 54 crystals with direct gaps over 1.2 eV, it missed the refractive index measured below the gap by 3% on average, while Abbe numbers were about a quarter too high, and absorption near the edge was often only half the measured."}, "notes": ["The onsets share the error of HSE06's gap. In our tests on 19 crystals other than halides to which it gave over 6 eV, HSE06 missed the measured gap, mostly an edge of absorption, by 0.65 eV on average, and was usually too narrow.", "Coordinates of k are in the reciprocal axes of the conventional cell.", "The remaining notes are on the crystal's structure and ground state.", "The gap in r²SCAN is typically 20 to 30% too narrow, by our tests."], "structure": {"cell": {"a": 7.286, "b": 7.375, "c": 7.625, "alpha": 89.74, "beta": 64.16, "gamma": 62.88}, "sites": [["Rb", "2i", 0.0365, 0.3159, 0.2742], ["H", "2i", 0.1001, 0.8056, 0.2789], ["H", "2i", 0.3427, 0.2298, 0.8391], ["H", "2i", 0.4518, 0.7066, 0.6674], ["P", "2i", 0.3337, 0.0333, 0.63], ["P", "2i", 0.4657, 0.5672, 0.1461], ["O", "2i", 0.1326, 0.205, 0.6125], ["O", "2i", 0.2566, 0.8011, 0.2109], ["O", "2i", 0.3159, 0.4305, 0.8844], ["O", "2i", 0.3261, 0.8268, 0.6334], ["O", "2i", 0.3502, 0.0856, 0.8185], ["O", "2i", 0.3835, 0.447, 0.2943]], "relaxed_in": "r²SCAN", "starting_structure": "a calculated one from the Materials Project"}, "values": {"refractive_index_at_long_wavelengths": 1.56, "electronic_permittivity": 2.43, "refractive_index_at_589_nm": 1.57, "refractive_index_at_589_nm_by_polarisation": {"at 30° from c": 1.55, "at 41° from b": 1.58, "at 17° from a": 1.59}, "birefringence_at_long_wavelengths": 0.036, "birefringence_at_589_nm": 0.037, "abbe_number": 64, "onset_of_direct_absorption_at_1_per_μm_eV": 7.44, "onset_above_band_gap_eV": 0.1, "onset_of_direct_absorption_at_10_per_μm_eV": 7.8, "direct_absorption_at_589_nm_per_μm": 0, "efficiency_of_an_ideal_solar_cell_0.5_μm_thick_by_direct_absorption_percent": 0.0}, "ground_state": {"method": "r²SCAN", "program": "dft", "energy_above_hull_meV_per_atom": 42, "magnetic_order": "none"}, "notes_on_the_results": {"notes": ["Every transition is moved up by 0.97 eV, which makes the least direct gap 7.43 eV, as in HSE06. The band gap in HSE06 is 7.33 eV, and without phonons nothing is absorbed between the two.", "The transition across r²SCAN's least direct gap, at a point near k = (0.06, 0.2, 0.21), is weak: its Kane energy 2|p|²/m is 0.37 eV, as a mean over polarisations. The first transition at that point whose mean Kane energy is 1 eV or more lies 1.29 eV higher.", "Some polarisation reaches 1 per μm at 7.43 eV, and at 7.54 eV all of them do, a spread of 0.11 eV. The first polarisation lies at 26° from c and the last at 17° from b, 82° apart.", "Up to 14 eV, the mean ε₂, smoothed, has peaks of 3.3 at 9.3 eV and 2.3 at 12.0 eV."]}, "run_times": {"this_property": ["HSE06 single point with band energies (24 atoms, 3×3×3 k-mesh, bands at 9 k-points): 31 s on 16 vCPUs (AMD EPYC).", "r²SCAN single point with independent-particle optics, 2 runs (24 atoms, 60 k-points): 13 s (1 k-point for the optics, 49 empty bands) and 2.6 min (75 empty bands) on 16 vCPUs (AMD EPYC).", "Together these used 53 vCPU-minutes."]}}